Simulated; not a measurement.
{"formula": "Sc4Ru3Ga", "space_group": "R-3m", "property": "plasma frequency and Fermi velocity", "method": {"name": "r²SCAN", "program": "The DFT code and BoltzTraP2 26.3.1", "known_error": "In our tests on 28 metals, its plasma frequencies missed the measured ones by 13% in the median and were mostly too high, most of all in the magnets Fe and FeSn, at 1.7 and 2.6 times the measured."}, "notes": ["BoltzTraP2 interpolated the bands from 396 irreducible k-points. The sums over the Fermi surface are at 300 K, without spin–orbit coupling. The plasma frequency is Drude's, unscreened. All electrons are taken to have one mean free path λ, which isn't calculated. Correlations that make electrons heavier are left out."], "values": {"plasma_frequency_eV": 3.87, "rms_fermi_velocity_1e5_m_per_s": 4.46, "resistivity_times_mean_free_path_1e-16_ohm_m2": 15.4, "lowest_plasma_frequency_eV": 3.78, "highest_plasma_frequency_eV": 3.92, "resistivity_times_mean_free_path_along_best_axis_1e-16_ohm_m2": 15.2, "resistivity_times_mean_free_path_along_worst_axis_1e-16_ohm_m2": 15.8}, "structure": {"cell": {"a": 4.561, "c": 22.357}, "sites": [["Sc", "6c", 0, 0, 0.1206], ["Sc", "6c", 0, 0, 0.3717], ["Ru", "3a", 0, 0, 0], ["Ru", "6c", 0, 0, 0.2479], ["Ga", "3b", 0, 0, 0.5]], "relaxed_in": "r²SCAN", "starting_structure": "a calculated one from the Alexandria database"}, "ground_state": {"method": "r²SCAN", "program": "dft", "energy_above_hull_meV_per_atom": 7, "magnetic_order": "none"}, "notes_on_the_results": {"notes": ["The plasma frequency is 3.92 eV in the ab plane and 3.78 along c, with a root mean square of 3.87. On their own k-mesh, these sums have 0.48 states per eV and atom at the Fermi level.", "The resistivity times λ is 15.2 × 10⁻¹⁶ Ω m² in the ab plane and 15.8 along c, with a harmonic mean of 15.4."]}, "run_times": {"this_property": ["r²SCAN single point with band energies (8 atoms, 392 k-points, bands at 58 k-points): 14 s on 4 vCPUs (AMD EPYC).", "r²SCAN single point with band energies, 4 runs (8 atoms, 392 k-points): from 8 s (bands at 320 k-points) to 13 s (bands at 396 k-points) on 16 vCPUs (AMD EPYC), summing to 40 s.", "BoltzTraP2, band interpolation and Boltzmann transport, 3 runs (8 atoms, 4 bands): from 3 s (58 irreducible k-points) to 4 s (396 irreducible k-points) on 4 vCPUs (AMD EPYC), summing to 10 s.", "Together these used 12 vCPU-minutes."]}}